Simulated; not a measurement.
{"formula": "In2VBr4", "space_group": "Pbam", "property": "band gap", "method": {"name": "HSE06, without phonons or spin–orbit coupling", "program": "dft", "known_error": "In our tests on 44 magnetic insulators of 3d metals, HSE06 missed the measured gap, mostly an edge of absorption, by 0.7 eV on average, and was usually too wide."}, "notes": ["HSE06 can hold up moments and open a false gap in a compound that is really a metal, as many with one d electron or a mixed valence are.", "HSE06 with spin–orbit coupling isn't set up here for magnets.", "Spin–orbit coupling, which is left out, may change this gap.", "Coordinates of k are in the reciprocal axes of the conventional cell.", "The remaining notes are on the crystal's structure and ground state.", "r²SCAN+U+rVV10 can choose the wrong magnetic order, or give one to a crystal that really has none."], "caution": "The crystal's structure or ground state is in some doubt; see the notes after the results.", "structure": {"cell": {"a": 8.9, "b": 11.84, "c": 3.951}, "sites": [["In", "4g", 0.0792, 0.3337, 0], ["V", "2b", 0, 0, 0.5], ["Br", "4g", 0.1734, 0.0775, 0], ["Br", "4h", 0.1441, 0.8064, 0.5]], "relaxed_in": "r²SCAN+U+rVV10 (U = 1 eV on V)", "starting_structure": "a calculated one from the Alexandria database"}, "values": {"band_gap_eV": 1.42, "gap_type": "direct", "valence_top_at": "zone-boundary point k = (0, 0, 0.5)", "conduction_bottom_at": "zone-boundary point k = (0, 0, 0.5)", "least_direct_gap_eV": 1.42, "band_gap_with_spin_orbit_eV": null, "sizes_of_the_largest_moments_within_atomic_spheres_μB": {"V": 2.58}}, "ground_state": {"method": "r²SCAN+U+rVV10", "program": "dft", "energy_above_hull_meV_per_atom": 23, "band_gap_eV": 0.94, "magnetic_order": "ferromagnetic", "kind_of_order_is_decided_in_this_method": false}, "notes_on_the_results": {"notes": ["Both edges belong to the majority spin.", "The remaining notes are on the crystal's structure and ground state.", "The magnetic order is undecided, since the lowest states are too close to rank with confidence.", "The gap depends on the order: in r²SCAN+U+rVV10 and on the same k-points, another state, with opposed spins and no net moment, has a gap that is 0.16 eV wider."]}, "run_times": {"this_property": ["HSE06 single point with band energies (14 atoms, 24 k-points, bands at 5 k-points, spin-polarised): 49 s on 16 vCPUs (Intel Xeon).", "PBEsol+U single point (14 atoms, 6 k-points, spin-polarised): 12 s on 4 vCPUs (Intel Xeon).", "HSE06 single point (14 atoms, 24 k-points, spin-polarised): 45 s on 16 vCPUs (Intel Xeon).", "Together these used 26 vCPU-minutes."]}}